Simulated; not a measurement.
{"formula": "C9H10O4", "space_group": "P-1", "property": "relaxed structure and formation energy", "method": {"name": "r²SCAN+rVV10", "program": "dft", "known_error": "On molecular and organic crystals with hydrogen in our tests, none with a Hubbard U, it put 14 formation energies 0.1 eV per atom below their measured enthalpies, and made volumes 5% too small, on average. Its competing phases and elements may have used any of our builds. Put on one zero, their energies agreed within 0.13 meV per atom in nine of ten, but about one magnetic run in fifty ended in another state."}, "notes": ["A learned potential took the relaxation's first steps, and DFT finished it. No distortion of lower symmetry was looked for, except any that an order of spins or orbitals brings, so the crystal may be unstable against one.", "The hull is built from a list of measured and predicted phases of these elements, in the same method. Most of those were relaxed by a learned potential and then loosely by DFT, which in a few left the potential's cell as it was.", "The formation energy leaves out zero-point energy, which matters with so much hydrogen.", "The cohesive energy is relative to free atoms, and not to free molecules.", "An organic compound can lie far above the hull and still keep, since its bonds change only over high barriers.", "The groups are judged by their atoms' distances, and leave out bonds to metals.", "A label such as C1 counts that element's sites, in the structure's order.", "The formation energy is relative to graphite, H₂ molecules and O₂ molecules.", "Our list of phases has no other structure of this formula, so none was compared.", "In a crystal of molecules, the gap in r²SCAN+rVV10 was typically 35 to 45% narrower than by G₀W₀ in our tests."], "values": {"formation_energy_eV_per_atom": -0.371, "energy_above_hull_meV_per_atom": 214, "cohesive_energy_eV_per_atom": 4.9, "band_gap_eV": 3.38, "gap_is_direct": false, "least_direct_gap_eV": 3.39, "density_g_per_cm3": 1.55, "volume_Å3_per_atom": 8.5, "magnetic_order": "none", "covalent_groups_of_non_metals_per_formula_unit": {"C9H10O4": 1}, "dimensions_of_bonding": 0, "is_polar": false, "nearest_neighbours_Å": {"H–O": 1.02, "C–H": 1.08, "C–O": 1.24, "C–C": 1.38}, "neighbours": {"C1": "3 C (1 at 1.40, 1 at 1.42 and 1 at 1.47 Å)", "C2, C6 and C7": "1 H at 1.08 Å and 2 C at 1.38 to 1.40 Å (C–C–C 118 to 124°)", "C3 and C9": "1 O at 1.34 to 1.35 Å and 2 C at 1.39 to 1.42 Å", "C4 and C8": "3 H at 1.09 Å and 1 O at 1.43 Å", "C5": "2 O at 1.24 and 1.31 Å (122° apart) and 1 C at 1.47 Å", "H1, H2, H3, H4, H5, H6, H7, H8 and H9": "1 C at 1.08 to 1.09 Å", "H10": "1 O at 1.02 Å, facing 1 O at 1.56 Å (O–H···O 174°)", "O1 and O4": "2 C at 1.34 to 1.43 Å (117° apart)", "O2": "1 H at 1.02 Å and 1 C at 1.31 Å", "O3": "1 C at 1.24 Å"}, "lowest_mixture_of_other_formulas": [{"formula": "H2O", "space_group": "R-3", "share_of_atoms": 0.522, "formation_energy_eV_per_atom": -1.067, "structure_is_from": "the Materials Project"}, {"formula": "C", "share_of_atoms": 0.37}, {"formula": "CH4", "space_group": "I-43m", "share_of_atoms": 0.109, "formation_energy_eV_per_atom": -0.258, "structure_is_from": "the Materials Project"}], "energy_above_that_mixture_meV_per_atom": 214}, "measured": ["Measured at 100 K: a = 6.760 Å, b = 7.712 Å, c = 8.024 Å, α = 94.99°, β = 95.89° and γ = 96.76° (Barich et al., Acta Crystallographica C, 2004; COD 2013974). The relaxed volume is 4.9% smaller. In the measured cell, the relaxed fractional coordinates put every atom but H within 0.06 Å of its measured place, and every H within 0.19 Å. A measured place of H is often rough, above all where it was found with X-rays, which hardly see H and put it too near the atom that it is bonded to.", "Measured: volume 8.94 Å³/atom (100 K, diffraction)."], "structure": {"cell": {"a": 6.656, "b": 7.651, "c": 7.798, "alpha": 95.67, "beta": 94.68, "gamma": 96.46}, "sites": [["C", "2i", 0.0239, 0.343, 0.3318], ["C", "2i", 0.0508, 0.8237, 0.6258], ["C", "2i", 0.1078, 0.5684, 0.7725], ["C", "2i", 0.1791, 0.3219, 0.9157], ["C", "2i", 0.2327, 0.4105, 0.4013], ["C", "2i", 0.2441, 0.906, 0.6797], ["C", "2i", 0.3036, 0.6491, 0.8263], ["C", "2i", 0.3523, 0.9577, 0.2134], ["C", "2i", 0.3723, 0.8157, 0.7806], ["H", "2i", 0.0524, 0.1121, 0.4539], ["H", "2i", 0.0977, 0.1964, 0.9387], ["H", "2i", 0.1942, 0.9366, 0.1608], ["H", "2i", 0.2288, 0.4007, 0.0393], ["H", "2i", 0.3095, 0.2975, 0.8443], ["H", "2i", 0.2931, 0.0359, 0.6436], ["H", "2i", 0.361, 0.9647, 0.3544], ["H", "2i", 0.4089, 0.5844, 0.9032], ["H", "2i", 0.43, 0.8489, 0.1614], ["H", "2i", 0.4525, 0.5963, 0.4124], ["O", "2i", 0.0396, 0.4076, 0.8148], ["O", "2i", 0.3114, 0.5599, 0.3505], ["O", "2i", 0.33, 0.3286, 0.503], ["O", "2i", 0.435, 0.1215, 0.1593]], "relaxed_in": "r²SCAN+rVV10", "before_relaxation": {"source": "a measured one from the Crystallography Open Database", "space_group": "P-1", "cell": {"a": 6.76, "b": 7.712, "c": 8.024, "alpha": 94.99, "beta": 95.89, "gamma": 96.76}, "sites": [["C", "2i", 0.0226, 0.345, 0.3333], ["C", "2i", 0.0522, 0.8185, 0.6218], ["C", "2i", 0.106, 0.5678, 0.7711], ["C", "2i", 0.1728, 0.3211, 0.9146], ["C", "2i", 0.2321, 0.4122, 0.4021], ["C", "2i", 0.2451, 0.8997, 0.6758], ["C", "2i", 0.3004, 0.6476, 0.8251], ["C", "2i", 0.355, 0.9626, 0.2109], ["C", "2i", 0.3688, 0.8112, 0.7776], ["H", "2i", 0.0332, 0.1228, 0.4493], ["H", "2i", 0.1061, 0.2069, 0.9366], ["H", "2i", 0.2141, 0.9361, 0.1633], ["H", "2i", 0.2171, 0.3931, 0.0217], ["H", "2i", 0.2891, 0.3039, 0.8545], ["H", "2i", 0.2908, 0.0121, 0.6442], ["H", "2i", 0.364, 0.9699, 0.334], ["H", "2i", 0.3875, 0.5895, 0.8953], ["H", "2i", 0.4299, 0.8694, 0.1697], ["H", "2i", 0.44, 0.587, 0.401], ["O", "2i", 0.0356, 0.4078, 0.8141], ["O", "2i", 0.3118, 0.5568, 0.3496], ["O", "2i", 0.3257, 0.3307, 0.5045], ["O", "2i", 0.4385, 0.1269, 0.1605]]}}, "notes_on_the_results": {"notes": ["The strongest bonds, judged by their lengths, form separate C₉H₁₀O₄ groups, and the shortest contact between those is H–O at 1.56 Å. Between atoms other than H it is O–O at 2.58 Å.", "No moments survive from a start with parallel spins.", "The band gap is indirect, from a point near k = (−0.1, 0.38, 0.13) to a point near k = (−0.06, 0.17, 0.17). At their nearest, the two edges' k-points lie 0.17 Å⁻¹ apart. The least direct gap lies at a point near k = (−0.08, 0.31, 0.18). Here k is in the reciprocal axes of the conventional cell."]}, "run_times": {"relaxation_and_ground_state": ["The learned potential PET-MAD, first guess at the structure, which DFT may not use (46 atoms): 22 s on 4 vCPUs (AMD EPYC).", "r²SCAN+rVV10 single point (46 atoms, 24 k-points, spin-polarised): 22 s on 16 vCPUs (Intel Xeon).", "r²SCAN+rVV10 relaxation, 3 runs (46 atoms): from 10 s (24 k-points, 2 steps) to 30 s (24 k-points, 12 steps) on 16 vCPUs (Intel Xeon), summing to 64 s.", "r²SCAN+rVV10 single point with band energies, 3 runs (46 atoms, 24 k-points): from 10 s (bands at 15 k-points) to 23 s (bands at 111 k-points) on 16 vCPUs (Intel Xeon), summing to 44 s.", "Together these used 36 vCPU-minutes."]}}